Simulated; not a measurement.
{"formula": "Mg2InPN4", "space_group": "Pmn2_1", "property": "point defect", "of": {"defect": "C on N's site", "site": ["N", "2a", 0, 0.3938, 0.0828]}, "method": {"name": "HSE06 supercell at one k-point, with the atoms held where r²SCAN left them after a search in PBEsol, and corrected for its size", "program": "VASP 6.6.1, with our DFT code for the band gap and the permittivities, and pydefect 0.10.1 for the correction"}, "notes": ["Each charge's spin was chosen at a k-point that splits degenerate levels, and in PBEsol unless another came close there, so a higher one may be the true one. Only the nearest neighbours are listed, so longer bonds may be left out.", "The remaining notes are on the crystal's structure and ground state.", "The gap in r²SCAN is typically 20 to 30% too narrow, by our tests."], "caution": "Some of these results are doubtful; see the notes after them.", "values": {"host_band_gap_eV": 3.22, "stable_charges": [1, 0, -1], "transition_levels": [{"charges": "+1/0", "above_valence_band_eV": 0.6, "below_conduction_band_eV": 2.62}, {"charges": "0/-1", "above_valence_band_eV": 1.89, "below_conduction_band_eV": 1.33}]}, "structure": {"cell": {"a": 6.433, "b": 5.662, "c": 5.23}, "sites": [["Mg", "4b", 0.2472, 0.169, 0], ["In", "2a", 0, 0.3522, 0.4981], ["P", "2a", 0, 0.676, 0.9925], ["N", "2a", 0, 0.3938, 0.0828], ["N", "2a", 0, 0.6898, 0.6775], ["N", "4b", 0.2078, 0.8188, 0.1046]], "relaxed_in": "r²SCAN", "starting_structure": "a calculated one from the Alexandria database"}, "ground_state": {"method": "r²SCAN", "program": "our DFT code", "energy_above_hull_meV_per_atom": 8, "magnetic_order": "none"}, "notes_on_the_results": {"notes": ["Charges from +1 to −1 were calculated, in a supercell of 64 atoms whose images lie 10.0 Å apart. There, at one mean-value k-point, away from Γ, VASP relaxed eleven defect structures with PBEsol, and then, with r²SCAN, the best at each charge that the defect held. A relaxation stops, often at its first step in the second functional, once it is predicted to gain under 4 meV more in the first or 8 meV in the second, and that gain is counted. One that runs out of steps may have up to 50 meV left. The size correction (after Kumagai and Oba) uses a static permittivity of 7.8 to 9.9 by axis. Of three sites it is on the one that is lowest at a charge of −1, by 0.09 and 0.43 eV in PBEsol. Its other charges were started only there, and on another site its levels may differ.", "VASP then ran HSE06 on three of the defect's structures and on the perfect cell, with the atoms held. Those are the states that were stable in r²SCAN or might become so, and the hybrid hasn't tested any other charge. The valence-band top is the perfect cell's highest level, moved by r²SCAN's step from its k-point to the true top, and the gap of 3.2 eV is HSE06's by our DFT code.", "As the Fermi level rises through the gap, the defect's charge goes from +1 to 0, then −1. (+1/0) lies 0.60 eV above the valence-band top and 2.62 eV below the conduction-band bottom. (0/−1) lies 1.89 eV above the valence-band top and 1.33 eV below the conduction-band bottom.", "Counting from the valence-band top, the study from r²SCAN's energies, in the same gap, has (+1/0) at 0.74 eV; (0/−1) at 1.99 eV.", "At a charge of −1, it has 1 P at 1.71 Å, 2 Mg at 2.10 Å and 1 In at 2.17 Å, where N had 1 P at 1.67 Å, 2 Mg at 2.08 Å and 1 In at 2.19 Å. At a charge of 0, with one unpaired electron and 62% of the atoms' spin on one C, it has 1 P at 1.76 Å, 2 Mg at 2.18 Å and 1 In at 2.19 Å, where N had 1 P at 1.67 Å, 2 Mg at 2.08 Å and 1 In at 2.19 Å. At a charge of +1, with two unpaired electrons and 54% of the atoms' spin on one C, it has 1 P at 1.76 Å, 2 Mg at 2.25 Å and 1 In at 2.31 Å, where N had 1 P at 1.67 Å, 2 Mg at 2.08 Å and 1 In at 2.19 Å.", "HSE06 often makes so wide a gap too narrow, by a few tenths of an eV or, in the widest, by over 2 eV, so levels may lie further from one edge or both than is given, and one just inside the true gap may be missed."], "on_the_method": {"known_error": "Only two deep acceptors' levels were checked, which were 0.06 and 0.13 eV deeper than measured."}}, "run_times": {"this_property": ["Our DFT code, r²SCAN single point (16 atoms, 48 k-points): 7 s on 4 vCPUs (Intel Xeon 6975P-C).", "Our DFT code, HSE06 single point with band energies (16 atoms, 54 k-points, bands at 2 k-points): 54 s on 16 vCPUs (AMD EPYC).", "Our DFT code, r²SCAN single point with band energies (16 atoms, 108 k-points, bands at 4 k-points): 18 s on 4 vCPUs (AMD EPYC).", "Our DFT code, r²SCAN DFPT Γ-point phonons, permittivity and Born charges with their ground state (16 atoms, 96 k-points, further k-points of its own for the field's response): 52 s on 16 vCPUs (AMD EPYC).", "pydefect, finite-size charge corrections, 13 runs: 2 to 3 s each on 4 vCPUs, summing to 31 s.", "Its runs, timed or not, include those on the perfect crystal, and the semilocal search for the defect's structures."]}}